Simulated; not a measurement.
{"formula": "FeZrTe", "space_group": "F-43m", "property": "second-order optical susceptibility", "method": {"name": "r²SCAN perturbation theory to third order, for the electrons at low frequency with the ions held", "program": "The DFT code, with our own scripts for the figures over directions", "known_error": "In our tests on CdTe, ZnGeP₂, GaAs and ZnO, whose gaps in r²SCAN are under 1.5 eV, the largest entries were 1.2, 1.2, 1.35 and 3.2 times those measured with infrared light (ZnO's by Zu et al., arXiv:2304.14532), and a smaller entry was far rougher."}, "notes": ["The response has local fields but no excitons, and keeps r²SCAN's own gap, which is about 1.4 eV on its k-mesh, though a mesh can miss the band edges.", "d is half of χ⁽²⁾, in Voigt's notation with x, y and z along a, b and c. Symmetry, and Kleinman's at low frequency, gives the entries that aren't listed, and all change sign in the inverted crystal.", "A powder's d is Kurtz and Perry's root mean square over orientations, which ignores phase matching. The largest d is a size, without its sign.", "A direction in square brackets is a lattice vector's.", "The values leave out spin–orbit coupling.", "The remaining notes are on the crystal's structure and ground state.", "The gap in r²SCAN is typically 20 to 30% too narrow, by our tests.", "r²SCAN puts the magnetic metals Cr, Fe and Co too low in energy beside many of their compounds, so this crystal's energy above the hull may be too high."], "structure": {"cell": {"a": 6.056}, "sites": [["Fe", "4a", 0, 0, 0], ["Zr", "4c", 0.25, 0.25, 0.25], ["Te", "4d", 0.75, 0.75, 0.75]], "relaxed_in": "r²SCAN", "starting_structure": "a calculated one from the Alexandria database"}, "values": {"powder_d_pm_per_V": 38.6, "largest_d_with_pump_and_harmonic_polarised_alike_pm_per_V": 52.7, "light_polarised_for_that_d": "along [111]", "d_pm_per_V": {"d14": -45.6}, "refractive_index": 4.314, "miller_ratio_pm_per_V": 0.007}, "ground_state": {"method": "r²SCAN", "program": "dft", "energy_above_hull_meV_per_atom": 250, "magnetic_order": "none"}, "notes_on_the_results": {"notes": ["Miller's ratio is the powder's d over the cube of the mean linear susceptibility. The run bounds its own numerical error at 0.19 pm/V in an entry of d."]}, "run_times": {"this_property": ["r²SCAN DFPT Raman tensors and χ⁽²⁾ with their ground state (3 atoms, 6×6×6 k-mesh, further k-points of its own for the field's response): 22 s on 16 vCPUs (Intel Xeon)."]}}